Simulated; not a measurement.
{"material": "PbZr₀.₂₅Hf₀.₇₅O₃/YScO₃ on Sr₀.₅Pb₀.₅Hf₀.₅Ti₀.₅O₃(001)", "family": "junctions of perovskite oxides", "design": {"substrate": "Sr0.5Pb0.5Hf0.5Ti0.5O3", "face": "001", "first": "PbZr0.25Hf0.75O3", "second": "YScO3"}, "junction": "PbZr₀.₂₅Hf₀.₇₅O₃/YScO₃ on Sr₀.₅Pb₀.₅Hf₀.₅Ti₀.₅O₃(001)", "structure": "perovskite", "substrate": "Sr₀.₅Pb₀.₅Hf₀.₅Ti₀.₅O₃", "face": "(001)", "method": {"program": "dft", "version": "0.2.0 for most permittivities and relaxations of superlattices", "settings": "PAW at 520 eV. Each layer is relaxed in r²SCAN as a strained bulk crystal. Its band edges are those of a dielectric-dependent hybrid, which is PBE0 with its share of exact exchange set once to the inverse of the layer's electronic permittivity in r²SCAN. r²SCAN adds the shifts from a finer k-mesh and from spin–orbit coupling. The potentials at the atoms of an r²SCAN superlattice line up the two layers, whose middles are held while the interfaces relax, and the barriers are the mean of its two interfaces'."}, "check_against_measurements": {"summary": "The barrier for holes was compared with five measured junctions (Schafranek et al., 2011; Treske et al., 2015; Baniecki et al., 2017; Kim et al., 2019; Hoffmann et al., 2026), which are too few for a verdict. Two of the five are photoemission values that their authors think 0.3 and 0.4 eV too small, and two more junctions were left out since laboratories disagree. Its mean error was 0.58 eV in a value, more than the measured values' mean size of 0.34 eV, and 0.43 eV in a change between two junctions, which beats predicting no change (0.73 eV) only through one of the five. Two barriers calculated as 1.1 eV were measured as 0.16 and 0.30 eV, and one calculated as −0.54 eV as 0.15 eV. HSE06, which hadn't been chosen beforehand, did better on the same five, with 0.37 eV in a value and 0.16 eV in a change. The barrier for electrons did worse than predicting no change, with a mean error of 1.2 eV on six junctions, whose values were derived from valence offsets and gaps, or from tunnelling fits that their authors call underestimates (Kim et al., 2017 and 2019; Cho et al., 2021). Alloys and the gaps are unchecked.", "properties": {"barrier for holes": {"bar": "missed, with too few cases, an error in a change of 0.43 eV, against a bar of 0.35 and 0.73 for predicting no change, and an error in a value of 0.58 eV, against a bar of 0.17", "least_change_taken_as_resolved": "0.75 eV"}}, "failed": {"barrier for electrons": "an error in a change of 0.83 eV, against a bar of 0.13 and 0.27 for predicting no change"}}, "warnings": "An alloy is one small ordered cell, the interfaces are undoped, and the atoms don't vibrate. Whether a layer could be grown, or would relax its strain, separate or take another structure, is untested. Each bulk layer keeps a centre of inversion, so a ferroelectric is calculated unpolarised. The superlattice's free planes can polarise. In five junctions with a titanate, barring their moves in the plane changed the r²SCAN line-up by up to 0.05 eV. Relaxed in the DFT code's r²SCAN, eleven alloys' lattice constants lay from 0.1% below to 0.8% above the interpolated ones, so an alloy's strains can be out by that much. Two B cations in equal amounts are in rock-salt order, whose gap may be far from a random alloy's. The layers share an AO plane at one interface and a BO₂ plane at the other, and the barriers are the mean of the two. Those planes leave no charge even where the cations' valences differ, so any electron gas is left out.", "definitions": "The barrier for electrons is the second layer's conduction edge less the first's, and that for holes is the first's valence edge less the second's. Of the four methods, the last is the result, and the only one that the check against measurements speaks of. The substrate only sets the lattice in the plane. Strain is positive under tension, against a lattice that in an alloy is interpolated linearly between calculated ones.", "barriers_from_the_first_layer_into_the_second_eV": {"r²SCAN": {"electrons": 1.992, "holes": 0.141}, "HSE06": {"electrons": 2.415, "holes": 0.403}, "dielectric-dependent hybrid": {"electrons": 2.559, "holes": 0.661}, "that hybrid with spin–orbit coupling": {"electrons": 2.887, "holes": 0.65}}, "calculated_alignment": "straddling (type I)", "layers": [{"material": "PbZr₀.₂₅Hf₀.₇₅O₃", "is_an_ordered_model_of_an_alloy": true, "strains_along_the_cell_vectors_in_the_plane_percent": [-2.61, -2.61], "principal_strains_in_the_plane_percent": [-2.61, -2.61], "strain_along_the_growth_percent": 2.6, "mean_bonds_A": {"Zr–O": 2.089, "Hf–O": 2.075}, "mean_B_O_B_angles_degrees": {"in the plane": 154.5, "across the plane": 167.1}, "electronic_permittivity_r2scan": 5.86, "share_of_exact_exchange": 0.171, "orbitals_of_the_edges_r2scan": {"valence": {"O 2p": 0.75, "Pb 6s": 0.237, "Pb 6p": 0.007}, "conduction": {"O 2s": 0.144, "O 2p": 0.035, "Zr 4d": 0.012, "Hf 5s": 0.007, "Hf 5d": 0.034, "Pb 6p": 0.762}}, "gap_eV": {"r²SCAN": 2.549, "HSE06": 3.099, "dielectric-dependent hybrid": 3.238, "that hybrid with spin–orbit coupling": 2.919}, "structure_before_relaxing_A": {"symbols": ["O", "O", "O", "O", "O", "O", "O", "O", "O", "O", "O", "O", "Zr", "Hf", "Hf", "Hf", "Pb", "Pb", "Pb", "Pb"], "cell": [[5.67, 0.0, 0.0], [0.0, 5.67, 0.0], [0.0, 0.0, 8.364724]], "positions": [[1.27575, 1.55925, -0.209132], [4.11075, 1.27575, 0.209132], [1.55925, 4.39425, -0.209132], [4.39425, 4.11075, 0.209132], [0.283481, 0.0, 2.091181], [2.551519, 2.835, 2.091181], [1.55925, 1.27575, 4.391494], [4.39425, 1.55925, 3.97323], [1.27575, 4.11075, 4.391494], [4.11075, 4.39425, 3.97323], [-0.283481, 0.0, 6.273543], [3.118481, 2.835, 6.273543], [0.0, 0.0, 0.0], [2.835, 2.835, 0.0], [0.0, 0.0, 4.182362], [2.835, 2.835, 4.182362], [2.835, 0.0, 2.091181], [0.0, 2.835, 2.091181], [2.835, 0.0, 6.273543], [0.0, 2.835, 6.273543]]}, "structure_after_relaxing_A": {"symbols": ["O", "O", "O", "O", "O", "O", "O", "O", "O", "O", "O", "O", "Zr", "Hf", "Hf", "Hf", "Pb", "Pb", "Pb", "Pb"], "cell": [[5.67, 0.0, 0.0], [0.0, 5.67, 0.0], [-0.036558, -0.045159, 8.447026]], "positions": [[1.061497, 1.701832, 8.441152], [3.935327, 1.110084, 0.175058], [1.698115, 4.514757, 8.271968], [4.571945, 3.92301, 0.005875], [0.162682, -0.180874, 2.122385], [2.65714, 2.986446, 2.111537], [1.705135, 1.089935, 4.227101], [4.526803, 1.68853, 4.046212], [1.106639, 3.936311, 4.400815], [3.928306, 4.534907, 4.219926], [5.47076, 0.135715, 6.324642], [2.976302, 2.638395, 6.33549], [-0.0, -0.0, -0.0], [2.835, 2.835, -0.0], [-0.018279, -0.022579, 4.223513], [2.816721, 2.812421, 4.223513], [2.773603, -0.064008, 2.14186], [0.044434, 2.878777, 2.093776], [2.859839, 0.018849, 6.305166], [-0.080992, 2.746064, 6.353251]]}}, {"material": "YScO₃", "is_an_ordered_model_of_an_alloy": false, "strains_along_the_cell_vectors_in_the_plane_percent": [1.72, 1.72], "principal_strains_in_the_plane_percent": [1.72, 1.72], "strain_along_the_growth_percent": -1.3, "mean_bonds_A": {"Sc–O": 2.114}, "mean_B_O_B_angles_degrees": {"in the plane": 142.0, "across the plane": 135.4}, "electronic_permittivity_r2scan": 4.36, "share_of_exact_exchange": 0.229, "orbitals_of_the_edges_r2scan": {"valence": {"O 2p": 0.988, "Y 4d": 0.007}, "conduction": {"O 2p": 0.057, "Sc 3d": 0.807, "Y 4d": 0.135}}, "gap_eV": {"r²SCAN": 4.682, "HSE06": 5.917, "dielectric-dependent hybrid": 6.458, "that hybrid with spin–orbit coupling": 6.457}, "structure_before_relaxing_A": {"symbols": ["O", "O", "O", "O", "O", "O", "O", "O", "O", "O", "O", "O", "Sc", "Sc", "Sc", "Sc", "Y", "Y", "Y", "Y"], "cell": [[5.67, 0.0, 0.0], [0.0, 5.67, 0.0], [0.0, 0.0, 7.802645]], "positions": [[1.27575, 1.55925, -0.195062], [4.11075, 1.27575, 0.195062], [1.55925, 4.39425, -0.195062], [4.39425, 4.11075, 0.195062], [0.283506, 0.0, 1.950661], [2.551494, 2.835, 1.950661], [1.27575, 1.55925, 4.096385], [4.11075, 1.27575, 3.706261], [1.55925, 4.39425, 4.096385], [4.39425, 4.11075, 3.706261], [-0.283506, 0.0, 5.851984], [3.118506, 2.835, 5.851984], [0.0, 0.0, 0.0], [2.835, 2.835, 0.0], [0.0, 0.0, 3.901323], [2.835, 2.835, 3.901323], [2.835, 0.0, 1.950661], [0.0, 2.835, 1.950661], [2.835, 0.0, 5.851984], [0.0, 2.835, 5.851984]]}, "structure_after_relaxing_A": {"symbols": ["O", "O", "O", "O", "O", "O", "O", "O", "O", "O", "O", "O", "Sc", "Sc", "Sc", "Sc", "Y", "Y", "Y", "Y"], "cell": [[5.67, 0.0, 0.0], [0.0, 5.67, 0.0], [0.0, 0.0, 7.780303]], "positions": [[1.083835, 1.759132, 7.282014], [3.918835, 1.075868, 0.49829], [1.751165, 4.594132, 7.282014], [4.586165, 3.910868, 0.49829], [0.725936, 0.330499, 1.945076], [2.109064, 3.165499, 1.945076], [1.083835, 1.759132, 4.388442], [3.918835, 1.075868, 3.391862], [1.751165, 4.594132, 4.388442], [4.586165, 3.910868, 3.391862], [4.944064, -0.330499, 5.835228], [3.560936, 2.504501, 5.835228], [-0.0, -0.0, 0.0], [2.835, 2.835, 0.0], [0.0, -0.0, 3.890152], [2.835, 2.835, 3.890152], [2.893663, -0.313046, 1.945076], [-0.058663, 2.521954, 1.945076], [2.776337, 0.313046, 5.835228], [0.058663, 3.148046, 5.835228]]}}], "superlattice": {"thicknesses_A": {"PbZr₀.₂₅Hf₀.₇₅O₃": 23.2, "YScO₃": 25.3}, "atoms_held": [1, 3, 6, 8, 11, 14, 17, 20, 23, 26, 29, 31, 34, 36, 39, 42, 45, 48, 51, 53, 56, 59, 63, 66, 70, 73, 76, 79, 82, 85, 89, 92, 95, 98, 102, 105, 108, 111, 115, 118], "structure_before_relaxing_A": {"symbols": ["O", "O", "O", "O", "O", "O", "O", "O", "O", "O", "O", "O", "O", "O", "O", "O", "O", "O", "O", "O", "O", "O", "O", "O", "O", "O", "O", "O", "O", "O", "O", "O", "O", "Zr", "Zr", "Zr", "Hf", "Hf", "Hf", "Hf", "Hf", "Hf", "Hf", "Hf", "Pb", "Pb", "Pb", "Pb", "Pb", "Pb", "Pb", "Pb", "Pb", "Pb", "Pb", "O", "O", "O", "O", "O", "O", "O", "O", "O", "O", "O", "O", "O", "O", "O", "O", "O", "O", "O", "O", "O", "O", "O", "O", "O", "O", "O", "O", "O", "O", "O", "O", "O", "O", "O", "O", "O", "O", "O", "Sc", "Sc", "Sc", "Sc", "Sc", "Sc", "Sc", "Sc", "Sc", "Sc", "Sc", "Sc", "Sc", "Y", "Y", "Y", "Y", "Y", "Y", "Y", "Y", "Y", "Y", "Y", "Y", "Y"], "cell": [[5.67, 0.0, 0.0], [0.0, 5.67, 0.0], [-0.100534, -0.124187, 48.515306]], "positions": [[0.997521, 1.622804, 48.509432], [1.061497, 1.701832, 8.441152], [1.024939, 1.656673, 16.888178], [3.898769, 1.064925, 8.622084], [3.862211, 1.019766, 17.06911], [1.634139, 4.435729, 48.340248], [1.698115, 4.514757, 8.271968], [1.661557, 4.469598, 16.718994], [4.535387, 3.877851, 8.452901], [4.498829, 3.832692, 16.899927], [0.162682, 5.489126, 2.122385], [0.126124, 5.443967, 10.569411], [0.089566, 5.398808, 19.016437], [2.65714, 2.986446, 2.111537], [2.620582, 2.941287, 10.558563], [2.584024, 2.896128, 19.005589], [1.705135, 1.089935, 4.227101], [1.668577, 1.044776, 12.674127], [1.632019, 0.999617, 21.121153], [4.526803, 1.68853, 4.046212], [4.490245, 1.643371, 12.493238], [4.453687, 1.598212, 20.940264], [1.106639, 3.936311, 4.400815], [1.070081, 3.891152, 12.847841], [1.033523, 3.845993, 21.294867], [3.928306, 4.534907, 4.219926], [3.891748, 4.489748, 12.666952], [3.85519, 4.444589, 21.113978], [5.47076, 0.135715, 6.324642], [5.434202, 0.090556, 14.771668], [2.976302, 2.638395, 6.33549], [2.939744, 2.593236, 14.782516], [2.903186, 2.548077, 23.229542], [0.0, -0.0, -0.0], [5.633442, 5.624841, 8.447026], [5.596884, 5.579682, 16.894052], [2.798442, 2.789841, 8.447026], [2.761884, 2.744682, 16.894052], [5.651721, 5.647421, 4.223513], [5.615163, 5.602262, 12.670539], [5.578605, 5.557103, 21.117565], [2.816721, 2.812421, 4.223513], [2.780163, 2.767262, 12.670539], [2.743605, 2.722103, 21.117565], [2.773603, 5.605992, 2.14186], [2.737045, 5.560833, 10.588886], [2.700487, 5.515674, 19.035912], [0.044434, 2.878777, 2.093776], [0.007876, 2.833618, 10.540802], [-0.028682, 2.788459, 18.987828], [2.859839, 0.018849, 6.305166], [2.823281, -0.02631, 14.752192], [5.589008, 2.746064, 6.353251], [5.55245, 2.700905, 14.800277], [5.515892, 2.655746, 23.247303], [0.9833, 1.634945, 24.676108], [0.9833, 1.634945, 32.456411], [0.9833, 1.634945, 40.236714], [3.8183, 0.951681, 25.672687], [3.8183, 0.951681, 33.45299], [3.8183, 0.951681, 41.233293], [3.918835, 1.075868, 0.49829], [1.65063, 4.469945, 24.676108], [1.65063, 4.469945, 32.456411], [1.65063, 4.469945, 40.236714], [4.48563, 3.786681, 25.672687], [4.48563, 3.786681, 33.45299], [4.48563, 3.786681, 41.233293], [4.586165, 3.910868, 0.49829], [0.625402, 0.206312, 27.119473], [0.625402, 0.206312, 34.899776], [0.625402, 0.206312, 42.680079], [2.008529, 3.041312, 27.119473], [2.008529, 3.041312, 34.899776], [2.008529, 3.041312, 42.680079], [0.9833, 1.634945, 29.562839], [0.9833, 1.634945, 37.343142], [0.9833, 1.634945, 45.123445], [3.8183, 0.951681, 28.566259], [3.8183, 0.951681, 36.346562], [3.8183, 0.951681, 44.126865], [1.65063, 4.469945, 29.562839], [1.65063, 4.469945, 37.343142], [1.65063, 4.469945, 45.123445], [4.48563, 3.786681, 28.566259], [4.48563, 3.786681, 36.346562], [4.48563, 3.786681, 44.126865], [4.84353, 5.215314, 23.229322], [4.84353, 5.215314, 31.009625], [4.84353, 5.215314, 38.789928], [4.84353, 5.215314, 46.570231], [3.460401, 2.380314, 31.009625], [3.460401, 2.380314, 38.789928], [3.460401, 2.380314, 46.570231], [5.569466, 5.545813, 25.174397], [5.569466, 5.545813, 32.9547], [5.569466, 5.545813, 40.735003], [2.734465, 2.710813, 25.174397], [2.734465, 2.710813, 32.9547], [2.734465, 2.710813, 40.735003], [2.835, 2.835, -0.0], [5.569466, 5.545813, 29.064549], [5.569466, 5.545813, 36.844852], [5.569466, 5.545813, 44.625155], [2.734465, 2.710813, 29.064549], [2.734465, 2.710813, 36.844852], [2.734465, 2.710813, 44.625155], [2.793128, 5.232767, 27.119473], [2.793128, 5.232767, 34.899776], [2.793128, 5.232767, 42.680079], [5.510803, 2.397767, 27.119473], [5.510802, 2.397767, 34.899776], [5.510802, 2.397767, 42.680079], [2.675802, 0.188859, 23.229322], [2.675802, 0.188859, 31.009625], [2.675802, 0.188859, 38.789928], [2.675802, 0.188859, 46.570231], [-0.041871, 3.023859, 31.009625], [-0.041871, 3.023859, 38.789928], [-0.041871, 3.023859, 46.570231]]}, "structure_after_relaxing_A": {"symbols": ["O", "O", "O", "O", "O", "O", "O", "O", "O", "O", "O", "O", "O", "O", "O", "O", "O", "O", "O", "O", "O", "O", "O", "O", "O", "O", "O", "O", "O", "O", "O", "O", "O", "Zr", "Zr", "Zr", "Hf", "Hf", "Hf", "Hf", "Hf", "Hf", "Hf", "Hf", "Pb", "Pb", "Pb", "Pb", "Pb", "Pb", "Pb", "Pb", "Pb", "Pb", "Pb", "O", "O", "O", "O", "O", "O", "O", "O", "O", "O", "O", "O", "O", "O", "O", "O", "O", "O", "O", "O", "O", "O", "O", "O", "O", "O", "O", "O", "O", "O", "O", "O", "O", "O", "O", "O", "O", "O", "O", "Sc", "Sc", "Sc", "Sc", "Sc", "Sc", "Sc", "Sc", "Sc", "Sc", "Sc", "Sc", "Sc", "Y", "Y", "Y", "Y", "Y", "Y", "Y", "Y", "Y", "Y", "Y", "Y", "Y"], "cell": [[5.67, 0.0, 0.0], [0.0, 5.67, 0.0], [-0.100534, -0.124187, 48.515306]], "positions": [[1.043882, 1.507582, 48.030331], [1.061497, 1.701832, 8.441152], [1.019036, 1.655286, 16.874818], [3.898769, 1.064925, 8.622084], [3.848509, 1.015338, 17.082216], [1.567118, 4.366326, 48.002469], [1.698115, 4.514757, 8.271968], [1.65928, 4.476128, 16.735875], [4.535387, 3.877851, 8.452901], [4.487893, 3.836534, 16.886723], [0.230629, 5.500328, 2.125424], [0.126124, 5.443967, 10.569411], [0.049673, 5.41452, 19.015657], [2.572544, 2.945369, 2.124582], [2.620582, 2.941287, 10.558563], [2.58057, 2.88578, 18.998634], [1.708781, 1.077516, 4.2802], [1.668577, 1.044776, 12.674127], [1.61554, 0.946729, 21.363617], [4.505061, 1.656872, 4.053935], [4.490245, 1.643371, 12.493238], [4.377306, 1.552692, 20.767772], [1.109912, 3.936431, 4.428698], [1.070081, 3.891152, 12.847841], [0.978423, 3.82399, 21.203814], [3.956397, 4.503945, 4.194375], [3.891748, 4.489748, 12.666952], [3.723141, 4.506021, 21.271827], [5.467314, 0.118045, 6.331641], [5.434202, 0.090556, 14.771668], [2.985166, 2.641603, 6.343232], [2.939744, 2.593236, 14.782516], [3.02301, 2.383836, 23.146778], [-0.070299, 0.015693, 0.023815], [5.633442, 5.624841, 8.447026], [5.590602, 5.578812, 16.896359], [2.798442, 2.789841, 8.447026], [2.752495, 2.745767, 16.891521], [5.658972, 5.647133, 4.241715], [5.615163, 5.602262, 12.670539], [5.541217, 5.555208, 21.12635], [2.808976, 2.805308, 4.208791], [2.780163, 2.767262, 12.670539], [2.719386, 2.732815, 21.116982], [2.7866, 5.613666, 2.201316], [2.737045, 5.560833, 10.588886], [2.70478, 5.535372, 19.044494], [0.068178, 2.897328, 2.136681], [0.007876, 2.833618, 10.540802], [-0.050861, 2.782965, 18.959756], [2.860659, 0.017507, 6.317944], [2.823281, -0.02631, 14.752192], [5.578525, 2.751707, 6.36217], [5.55245, 2.700905, 14.800277], [5.508019, 2.698696, 23.297658], [0.944432, 1.700674, 25.009645], [0.9833, 1.634945, 32.456411], [0.981883, 1.635793, 40.233549], [3.857249, 0.98058, 25.548321], [3.8183, 0.951681, 33.45299], [3.823319, 0.956646, 41.226921], [3.822359, 0.964036, 0.226563], [1.832354, 4.604494, 24.70388], [1.65063, 4.469945, 32.456411], [1.646234, 4.467301, 40.229433], [4.486034, 3.83636, 25.631615], [4.48563, 3.786681, 33.45299], [4.476098, 3.796256, 41.236848], [4.710387, 3.788541, 0.182899], [0.656897, 0.15581, 27.140345], [0.625402, 0.206312, 34.899776], [0.643134, 0.21165, 42.669405], [2.035247, 3.092019, 27.135698], [2.008529, 3.041312, 34.899776], [2.000056, 3.043117, 42.674409], [1.019351, 1.627492, 29.558453], [0.9833, 1.634945, 37.343142], [1.010307, 1.60678, 45.151553], [3.877331, 0.998709, 28.487697], [3.8183, 0.951681, 36.346562], [3.848233, 0.965257, 44.099496], [1.640981, 4.449044, 29.616327], [1.65063, 4.469945, 37.343142], [1.653178, 4.461387, 45.124476], [4.492784, 3.816514, 28.5332], [4.48563, 3.786681, 36.346562], [4.491989, 3.791208, 44.125137], [5.147306, 5.754573, 23.156656], [4.837451, 5.218851, 31.007668], [4.84353, 5.215314, 38.789928], [4.873273, 5.246303, 46.549401], [3.480895, 2.377547, 31.005757], [3.460401, 2.380314, 38.789928], [3.438121, 2.393198, 46.544051], [5.695401, 5.507719, 25.194626], [5.569466, 5.545813, 32.9547], [5.573291, 5.547106, 40.729059], [2.69822, 2.721643, 25.212871], [2.734465, 2.710813, 32.9547], [2.728182, 2.711745, 40.732998], [2.903727, 2.857363, 0.007483], [5.591526, 5.543508, 29.065572], [5.569466, 5.545813, 36.844852], [5.592691, 5.541808, 44.598046], [2.764898, 2.734907, 29.06347], [2.734465, 2.710813, 36.844852], [2.733159, 2.709279, 44.61819], [2.86759, 5.258562, 27.054609], [2.793128, 5.232767, 34.899776], [2.81024, 5.231823, 42.676434], [5.545284, 2.374211, 27.096719], [5.510802, 2.397767, 34.899776], [5.49791, 2.396795, 42.670132], [2.901055, 0.119169, 23.200664], [2.671227, 0.192525, 31.021979], [2.675802, 0.188859, 38.789928], [2.656064, 0.205703, 46.592413], [-0.014713, 3.030104, 30.998721], [-0.041871, 3.023859, 38.789928], [-0.041992, 3.017952, 46.580516]]}}, "run_times": ["r²SCAN relaxation of a strained layer in the DFT code, 4 runs (20 atoms): 39 to 158 s each on 16 vCPUs (Intel Xeon).", "r²SCAN bands and permittivity of a strained layer in the DFT code, 2 runs (20 atoms): 93 to 384 s each on 16 vCPUs (Intel Xeon).", "r²SCAN, HSE06, dielectric-dependent hybrid and spin–orbit levels of a strained layer in the DFT code, 2 runs (20 atoms): 155 to 1,146 s each on 16 vCPUs (Intel Xeon).", "r²SCAN relaxation of the superlattice (120 atoms): 271 s on 16 vCPUs (Intel Xeon)."]}